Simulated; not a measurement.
{"formula": "VN2F4", "space_group": "P2/m", "property": "band gap", "method": {"name": "HSE06, without phonons or spin–orbit coupling", "program": "dft", "known_error": "In our tests on 44 magnetic insulators of 3d metals, HSE06 missed the measured gap, mostly an edge of absorption, by 0.7 eV on average, and was usually too wide."}, "notes": ["The least direct gap is taken within one spin.", "HSE06's band edges were sought on its k-mesh, at points where the ground state's bands lie at or near their edges, and where its own levels pointed to a narrower gap. So a place that symmetry doesn't fix is usually taken from those bands, and is only rough.", "Excitations within a partly filled d shell can absorb light far below this gap.", "Coordinates of k are in the reciprocal axes of the conventional cell.", "The remaining notes are on the crystal's structure and ground state.", "r²SCAN+U+rVV10 can choose the wrong magnetic order, or give one to a crystal that really has none.", "A U can give moments to a compound with one d electron that really has none, as it does the metal SrVO₃, and VO₂, whose ions really pair."], "caution": "The crystal's structure or ground state is in some doubt; see the notes after the results.", "values": {"band_gap_eV": 4.05, "gap_type": "indirect", "valence_top_at": "near k = (0.5, 0.17, 0)", "conduction_bottom_at": "zone-boundary point k = (0.5, 0.5, 0)", "least_direct_gap_eV": 4.15, "least_direct_gap_at": "near k = (0.5, 0.17, 0)", "sizes_of_the_largest_moments_within_atomic_spheres_μB": {"V": 0.76}}, "structure": {"cell": {"a": 4.605, "b": 3.039, "c": 7.483, "beta": 96.82}, "sites": [["V", "1a", 0, 0, 0], ["N", "2n", 0.3805, 0.5, 0.492], ["F", "2m", 0.3252, 0, 0.1423], ["F", "2n", 0.135, 0.5, 0.8704]], "relaxed_in": "r²SCAN+U+rVV10 (U = 1 eV on V)", "starting_structure": "a calculated one from the Alexandria database"}, "ground_state": {"method": "r²SCAN+U+rVV10", "program": "dft", "energy_above_hull_meV_per_atom": 39, "band_gap_eV": 2.22, "magnetic_order": "ferromagnetic", "kind_of_order_is_decided_in_this_method": false}, "notes_on_the_results": {"notes": ["Both edges belong to the majority spin.", "The remaining notes are on the crystal's structure and ground state.", "The crystal's relaxation began in space group P-1 with 7 atoms in the primitive cell, and ended within 0.03 Å of the higher symmetry of space group P2/m.", "The magnetic order is undecided, since the lowest states are too close to rank with confidence."]}, "run_times": {"this_property": ["HSE06 single point with band energies (7 atoms, 80 k-points, bands at 8 k-points, spin-polarised): 23 s on 16 vCPUs (AMD EPYC)."]}}